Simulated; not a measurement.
{"formula": "Hf3NbSe8", "space_group": "R-3m", "property": "electric field gradients and quadrupole couplings", "method": {"name": "r²SCAN+rVV10", "program": "dft", "known_error": "In our tests on 74 crystals, none a known magnet or with a U, 83 quadrupole couplings lay typically 10% from the measured ones, but small ones can be far off, and in four salts with nearly degenerate d orbitals Fe's Mössbauer splittings were mostly 1.6 to 3 times too large."}, "notes": ["The gradients are for atoms at rest. Vzz is the tensor's principal value of largest size. A coupling is the size of eQVzz/h, for the isotope's tabulated quadrupole moment Q (Stone, IAEA, INDC(NDS)-0833, 2021). A site's number counts its element's sites in the structure's order.", "Spin–orbit coupling is left out, which can move the gradients at and beside Hf. In our tests it moved some heavy elements' by next to nothing, and Bi's in Bi₂Se₃ by over half.", "The gradients are those of the magnetic state, whose order, uneven filling of the orbitals or slight distortion can give a site a gradient or an asymmetry that the structure's symmetry forbids. Where it makes a site's atoms differ, the largest is given. An NQR line leaves out the hyperfine field of that order, which would split it."], "caution": "Some of these results are doubtful; see the notes after them.", "structure": {"cell": {"a": 7.393, "c": 19.049}, "sites": [["Hf", "9d", 0.5, 0, 0.5], ["Nb", "3b", 0, 0, 0.5], ["Se", "6c", 0, 0, 0.2498], ["Se", "18h", 0.1644, 0.8356, 0.5827]], "relaxed_in": "r²SCAN+rVV10", "starting_structure": "a calculated one from the Alexandria database"}, "values": {"sites": {"Hf": {"Vzz_1e21_V_per_m2": -8.08, "asymmetry": 0.56, "isotope": "177Hf", "quadrupole_coupling_size_MHz": 658, "highest_NQR_line_MHz": 136}, "Nb": {"Vzz_1e21_V_per_m2": -3.52, "asymmetry": 0.0, "Vzz_axis": "along c", "isotope": "93Nb", "quadrupole_coupling_size_MHz": 27.3, "highest_NQR_line_MHz": 4.54}, "Se1": {"Vzz_1e21_V_per_m2": -0.18, "asymmetry": 0.0}, "Se2": {"Vzz_1e21_V_per_m2": 2.81, "asymmetry": 0.13}}}, "ground_state": {"method": "r²SCAN+rVV10", "program": "dft", "energy_above_hull_meV_per_atom": 51, "magnetic_order": "antiferromagnetic"}, "notes_on_the_results": {"notes": ["By Löwdin's projections, Nb's d orbitals hold 3.89 electrons, and dxy + dx²−y² − (dxz + dyz)/2 − dz² is +0.01, with z along the axis of Vzz. These counts move charge from anions to cations, so they compare only between sites with like neighbours, and to about 0.03 electron. A positive imbalance makes Vzz more positive, but uneven p orbitals, which aren't counted, often outweigh it.", "At Hf, Se1 and Se2, a coarser mesh of k-points may change the gradient by up to a quarter, or by 0.04 × 10²¹ V/m² where it is small.", "The remaining notes are on the crystal's structure and ground state.", "The crystal's relaxation began in space group C2/m with 12 atoms in the primitive cell, and ended within 0.03 Å of the higher symmetry of space group R-3m.", "DFT often gives a metal weak moments that the real one lacks, so this one's may not be real."]}, "run_times": {"this_property": ["r²SCAN+rVV10 single point with electric field gradients, 2 runs (24 atoms, spin-polarised): 1.9 min (196 k-points) and 2.4 min (392 k-points) on 16 vCPUs (Intel Xeon).", "r²SCAN+rVV10 single point (24 atoms, 192 k-points, spin-polarised): 4.0 min on 16 vCPUs (Intel Xeon).", "Together these used 2.2 vCPU-hours."]}}